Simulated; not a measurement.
{"formula": "ScTaN2", "space_group": "P6_3/mmc", "property": "relaxed structure and formation energy", "method": {"name": "r²SCAN", "program": "dft", "known_error": "On compounds other than oxides and halides in our tests, it missed measured formation enthalpies by 0.06 eV per atom and volumes by 1.6% on average. Its competing phases and elements may have used any of our builds. Put on one zero, their energies agreed within 0.13 meV per atom in nine of ten, but about one magnetic run in fifty ended in another state."}, "notes": ["A learned potential took the relaxation's first steps, and DFT finished it. No distortion of lower symmetry was looked for, except any that an order of spins or orbitals brings, so the crystal may be unstable against one.", "The values with spin–orbit coupling rest on a further run, with no atom moved. All the others leave it out.", "The hull is built from a list of measured and predicted phases of these elements, in the same method. Most of those were relaxed by a learned potential and then loosely by DFT, which in a few left the potential's cell as it was.", "In our tests the cohesive energies of 22 transition metals missed by 0.4 eV per atom on average, and a compound carries its elements' errors in proportion.", "The formation energy is relative to hcp Sc (ferromagnetic in r²SCAN, unlike the real metal; the moments lower that metal by about 40 meV per Sc atom), bcc Ta and N₂ molecules.", "Our list of phases has no other structure of this formula, so none was compared.", "The relaxed crystal is itself among the listed phases, one from the Materials Project."], "caution": "Some of these results are doubtful; see the notes after them.", "structure": {"cell": {"a": 3.058, "c": 10.591}, "sites": [["Sc", "2a", 0, 0, 0], ["Ta", "2c", "1/3", "2/3", 0.25], ["N", "4f", "1/3", "2/3", 0.6241]], "relaxed_in": "r²SCAN", "before_relaxation": {"source": "a calculated one from the Materials Project", "space_group": "P6_3/mmc", "cell": {"a": 3.063, "c": 10.623}, "sites": [["Sc", "2a", 0, 0, 0], ["Ta", "2c", "1/3", "2/3", 0.25], ["N", "4f", "1/3", "2/3", 0.6243]]}}, "values": {"formation_energy_eV_per_atom": -1.867, "energy_above_hull_meV_per_atom": 0, "cohesive_energy_eV_per_atom": 7.26, "band_gap_eV": 0.0, "states_at_fermi_level_per_eV_per_atom": 0.007, "unenhanced_sommerfeld_coefficient_mJ_per_K2_per_mol_of_atoms": 0.016, "density_g_per_cm3": 9.83, "volume_Å3_per_atom": 10.72, "magnetic_order": "none", "formation_energy_with_spin_orbit_eV_per_atom": -1.861, "band_gap_with_spin_orbit_eV": 0.0, "states_at_fermi_level_with_spin_orbit_per_eV_per_atom": 0.006, "dimensions_of_bonding": 3, "is_polar": false, "nearest_neighbours_Å": {"Sc–N": 2.2, "Ta–N": 2.21}, "neighbours": {"Sc": "6 N at 2.20 Å, 6 Sc at 3.06 Å and 6 Ta at 3.18 Å [ScN₆ octahedron]", "Ta": "6 N at 2.21 Å, 6 Ta at 3.06 Å and 6 Sc at 3.18 Å [TaN₆ trigonal prism]", "N": "3 Sc at 2.20 Å and 3 Ta at 2.21 Å"}, "lowest_mixture_of_other_formulas": [{"formula": "Sc5TaN6", "space_group": "C2/m", "share_of_atoms": 0.6, "formation_energy_eV_per_atom": -2.078, "structure_is_from": "Alexandria"}, {"formula": "TaN", "space_group": "P-62m", "share_of_atoms": 0.4, "formation_energy_eV_per_atom": -1.359, "structure_is_from": "the Materials Project"}], "energy_above_that_mixture_meV_per_atom": -77}, "notes_on_the_results": {"notes": ["The states at the Fermi level are averaged over about 0.1 eV. The mesh of k-points doesn't resolve so few, so they and the Sommerfeld coefficient are only rough.", "Through its 6 N, Sc shares edges with 6 Sc and 6 Ta, and corners with 6 Ta. Through its 6 N, Ta shares edges with 6 Sc and 6 Ta, and corners with 6 Sc.", "No lower state came from starting with parallel spins.", "It has no gap, as the valence and conduction bands overlap, by at least 0.16 eV.", "With spin–orbit coupling it has no gap, as the valence and conduction bands overlap by at least 0.02 eV. Without it there is none, as they overlap by at least 0.16 eV. The two overlaps come from different k-points, so a change in them needn't all be the coupling's.", "Its bands, in r²SCAN, touch or overlap only slightly, and that functional can close a real gap."]}, "run_times": {"relaxation_and_ground_state": ["The learned potential PET-MAD, first guess at the structure, which DFT may not use (8 atoms): 12 s on 4 vCPUs (AMD EPYC).", "r²SCAN single point, 5 runs (8 atoms): from 4 s (192 k-points, spin-polarised) to 6 s (576 k-points, spin-polarised, light settings) on 4 vCPUs, summing to 25 s.", "r²SCAN relaxation (8 atoms, 576 k-points, 6 steps): 6 s on 4 vCPUs (AMD EPYC 9R45).", "r²SCAN single point with band energies, 3 runs (8 atoms, 676 k-points): from 8 s (bands at 212 k-points) to 12 s (bands at 660 k-points) on 4 vCPUs, summing to 28 s.", "r²SCAN single point with density of states (8 atoms, 300 k-points, 2,400-point k-mesh for the density of states): 5 s on 4 vCPUs (AMD EPYC 9R45).", "r²SCAN+SOC single point with density of states (8 atoms, 300 k-points, 2,400-point k-mesh for the density of states): 17 s on 4 vCPUs (AMD EPYC 9R45).", "r²SCAN+SOC single point with band energies (8 atoms, 300 k-points, bands at 9 k-points): 13 s on 4 vCPUs (Intel Xeon 6975P-C).", "Together these used 7.1 vCPU-minutes."]}}